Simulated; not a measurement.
{"formula": "Cd2Sn3O8", "space_group": "C2/m", "property": "spin–orbit splittings at the band edges", "method": {"name": "r²SCAN with spin–orbit coupling", "program": "dft", "known_error": "In our tests on 11 semiconductors with no atom heavier than tellurium, r²SCAN's split-off energies were typically 5% under the measured ones (in Carrier and Wei, arXiv:cond-mat/0403409), while its gaps are usually too narrow, and its spin splittings have had only one test against measurement (Sakano et al., arXiv:1205.3005)."}, "notes": ["The bands, and so the gap, were made self-consistent with spin–orbit coupling, with no atom moved.", "The crystal has an inversion, which with time reversal keeps every level twofold, so no band's spins are split.", "The remaining notes are on the crystal's structure and ground state.", "The gap of an oxide of Zn, Cd, In or tetravalent Sn in r²SCAN is often half the real one."], "values": {"r²SCAN_gap_without_the_coupling_eV": 1.88, "r²SCAN_gap_with_the_coupling_eV": 1.88, "valence_top_at": "Γ", "conduction_bottom_at": "Γ", "valence_spin_splitting_meV": 0, "valence_spin_splitting_coefficient_α_eV_Å": 0, "conduction_spin_splitting_meV": 0, "conduction_spin_splitting_coefficient_α_eV_Å": 0}, "structure": {"cell": {"a": 10.9, "b": 6.31, "c": 5.377, "beta": 107.23}, "sites": [["Cd", "4i", 0.2858, 0, 0.867], ["Sn", "2a", 0, 0, 0], ["Sn", "4h", 0, 0.2588, 0.5], ["O", "4i", 0.1005, 0, 0.3953], ["O", "4i", 0.3939, 0, 0.5807], ["O", "8j", 0.1122, 0.222, 0.8841]], "relaxed_in": "r²SCAN", "starting_structure": "a calculated one from the Alexandria database"}, "ground_state": {"method": "r²SCAN", "program": "dft", "energy_above_hull_meV_per_atom": 41, "magnetic_order": "none"}, "notes_on_the_results": {"notes": ["Without the coupling, neither edge is a threefold level that lies clear of the other bands, so no split-off energy is given."]}, "run_times": {"this_property": ["r²SCAN+SOC single point with band energies (13 atoms, 60 k-points, with a search for the band edges over many further k-points): 9 s on 16 vCPUs (AMD EPYC)."]}}